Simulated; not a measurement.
{"formula": "VRe2O9", "space_group": "Cmc2_1", "property": "refractive index and optical absorption", "method": {"name": "r²SCAN+U+rVV10 by independent particles, moved to HSE06's gap, without excitons, local fields, phonons or spin–orbit coupling", "program": "dft", "known_error": "We have no test on magnets, and in our tests on 54 other crystals with direct gaps over 1.2 eV, it missed the refractive index measured below the gap by 3% on average."}, "notes": ["In a magnet one shift for all transitions is crude, and those within an ion's own shell, which colour many such crystals, are missing. Local fields would lower the index and the absorption most for light polarised perpendicular to its layers. In our tests on four layered semiconductors, that index less the one within the layers was 0.2 to 0.6 too high, so a large birefringence may be half the real one, and a small one many times too small or of the wrong sign. If p, d or f levels of Re form a band edge, spin–orbit coupling mixes them, which can brighten a weak or forbidden transition, though not one that parity forbids, and can shrink the spread between polarisations.", "The onsets share the error of HSE06's gap. In our tests on seven magnetic oxides of Ti or V, HSE06's gap was 0.9 to 2.2 eV wider than the measured one.", "The remaining notes are on the crystal's structure and ground state.", "r²SCAN+U+rVV10 can choose the wrong magnetic order, or give one to a crystal that really has none.", "A U can give moments to a compound with one d electron that really has none, as it does the metal SrVO₃, and VO₂, whose ions really pair."], "caution": "Some of these results are doubtful; see the notes after them.", "values": {"refractive_index_at_long_wavelengths": 2.04, "electronic_permittivity": 4.18, "refractive_index_at_589_nm": 2.12, "refractive_index_at_589_nm_by_polarisation": {"along a": 2.13, "along b": 2.1, "along c": 2.12}, "birefringence_at_long_wavelengths": 0.034, "birefringence_at_589_nm": 0.028, "abbe_number": 17, "onset_of_direct_absorption_at_1_per_μm_eV": 3.27, "onset_above_band_gap_eV": 0.0, "onset_of_direct_absorption_at_10_per_μm_eV": 3.38, "direct_absorption_at_589_nm_per_μm": 0, "efficiency_of_an_ideal_solar_cell_0.5_μm_thick_by_direct_absorption_percent": 2.4}, "structure": {"cell": {"a": 5.675, "b": 14.418, "c": 8.733}, "sites": [["V", "4a", 0, 0.1153, 0], ["Re", "4a", 0, 0.2265, 0.4144], ["Re", "4a", 0, 0.4728, 0.0937], ["O", "4a", 0, 0.0623, 0.8434], ["O", "4a", 0, 0.1312, 0.5286], ["O", "4a", 0, 0.1901, 0.2268], ["O", "4a", 0, 0.3939, 0.2402], ["O", "4a", 0, 0.4158, 0.9227], ["O", "8b", 0.2491, 0.4563, 0.6063], ["O", "8b", 0.2446, 0.2119, 0.9583]], "relaxed_in": "r²SCAN+U+rVV10 (U = 1 eV on V)", "starting_structure": "a measured one from the Crystallography Open Database"}, "ground_state": {"method": "r²SCAN+U+rVV10", "program": "dft", "energy_above_hull_meV_per_atom": 0, "magnetic_order": "antiferromagnetic"}, "notes_on_the_results": {"notes": ["Every transition is moved up by 1.18 eV, which makes the least direct gap 3.27 eV, as in HSE06. That is also its band gap.", "The transition across r²SCAN+U+rVV10's least direct gap is weak: its Kane energy 2|p|²/m is 0.25 eV, as a mean over polarisations (0.74 along a, 0.00 along b and 0.00 along c). The first transition at that point whose mean Kane energy is 1 eV or more lies 2.52 eV higher.", "Some polarisation reaches 1 per μm at 3.27 eV, and at 3.59 eV all of them do, a spread of 0.32 eV. By axis, it is first reached at 3.27 eV along a, 3.52 eV along b and 3.59 eV along c.", "Up to 10 eV, the mean ε₂, smoothed, has peaks of 1.3 at 3.4 eV, 1.5 at 4.0 eV, 7.7 at 6.2 eV and 4.0 at 8.6 eV.", "The order of its spins splits polarisations that the given structure makes alike, so the spread of the onsets is unsure, and the birefringence may owe something to that order."]}, "run_times": {"this_property": ["HSE06 single point with band energies (48 atoms, 12 k-points, bands at 6 k-points, spin-polarised): 2.1 min on 32 vCPUs (AMD EPYC).", "r²SCAN+U+rVV10 single point with independent-particle optics, 2 runs (48 atoms, 72 k-points, spin-polarised): 6.8 min (1 k-point for the optics, 129 empty bands) and 3.9 h (209 empty bands) on 16 vCPUs (AMD EPYC).", "Together these used 66 vCPU-hours."]}}